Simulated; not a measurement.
{"formula": "Ag3PdF6", "space_group": "Fmmm", "property": "lattice thermal conductivity", "of": {"temperature_K": 300}, "method": {"name": "harmonic phonons by finite displacements in r²SCAN", "program": "Our DFT code for the forces and phonopy 4.13 for the interpolation, with our own scripts for the force constants and sums", "known_error": "In our tests of r²SCAN, 11 of 136 crystals with a measured structure had an imaginary mode, and in 7 crystals whose lowest mode was at 20i to 73i cm⁻¹, VASP's lay within 9 cm⁻¹ of it."}, "notes": ["Wavevectors q are in the reciprocal axes of the conventional cell.", "The remaining notes are on the crystal's structure and ground state.", "r²SCAN can choose the wrong magnetic order, or give one to a crystal that really has none."], "caution": "The crystal's structure or ground state is in some doubt; see the notes after the results.", "structure": {"cell": {"a": 6.893, "b": 8.18, "c": 10.862}, "sites": [["Ag", "4a", 0, 0, 0], ["Ag", "8f", 0.25, 0.25, 0.25], ["Pd", "4b", 0, 0, 0.5], ["F", "8h", 0, 0.263, 0], ["F", "16n", 0.2181, 0, 0.3655]], "relaxed_in": "r²SCAN", "starting_structure": "a calculated one from the Alexandria database"}, "values": {"conductivity_W_per_m_K": null}, "ground_state": {"method": "r²SCAN", "program": "our DFT code", "energy_above_hull_meV_per_atom": 66, "magnetic_order": "antiferromagnetic"}, "notes_on_the_results": {"notes": ["No conductivity was calculated, since the Boltzmann equation needs every phonon to be real.", "There are imaginary modes at 5 of the 5 wavevectors that were calculated. The lowest calculated mode is 144i cm⁻¹ at the zone-boundary point q = (0, 0, 1). It has 100% of its kinetic energy on F. F moves furthest. So the crystal would distort at 0 K, unless zero-point motion prevents it. Heat can make such a structure stable, which harmonic phonons can't show.", "The remaining notes are on the crystal's structure and ground state.", "Another structure of this formula, one from Alexandria in space group P2_1/c, lies 59 meV per atom below the crystal.", "Without a U, the gap in r²SCAN of a compound with moments on an open d shell can be several times too narrow."]}, "run_times": {"this_property": ["Our DFT code, r²SCAN single point, 47 runs (spin-polarised): from 44 s (20 atoms, 180 k-points) to 7.5 min (40 atoms, 90 k-points) on 16 vCPUs, summing to 2.5 h.", "Our DFT code, PBEsol+U single point, 4 runs (20 atoms, spin-polarised): from 18 s (3×3×3 k-mesh, light settings) to 37 s (36 k-points) on 4 vCPUs (Intel Xeon), summing to 1.7 min.", "Our DFT code, PBEsol+U single point, 2 runs (20 atoms, spin-polarised): 20 s (192 k-points) and 25 s (144 k-points) on 16 vCPUs (Intel Xeon).", "Our DFT code, PBEsol+U search for the lowest filling of the orbitals, 2 runs (20 atoms, 3×3×3 k-mesh, spin-polarised, light settings): 16 to 22 s each on 4 vCPUs (Intel Xeon).", "Our DFT code, PBEsol+U relaxation (20 atoms, 72 k-points, spin-polarised, 6 steps): 15 s on 16 vCPUs (Intel Xeon).", "Our DFT code, PBEsol+U single point with band energies, 2 runs (20 atoms, 144 k-points, spin-polarised): 21 s (bands at 86 k-points) and 30 s (bands at 23 k-points) on 16 vCPUs (Intel Xeon).", "Our DFT code, PBEsol+U DFPT permittivity and Born charges with their ground state (20 atoms, 144 k-points, 240-point k-mesh for the density and further k-points of its own for the field's response, spin-polarised): 2.2 min on 32 vCPUs (AMD EPYC).", "phonopy, phonon spectrum and thermal properties from given force constants (10 atoms): 3 s on 4 vCPUs (AMD EPYC).", "phonopy, phonon density of states from given force constants (10 atoms): 2 s on 4 vCPUs (AMD EPYC).", "Together these used 42 vCPU-hours."]}}